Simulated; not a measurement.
{"formula": "KAuCl4", "space_group": "P2_1/c", "property": "Bader charges", "method": {"name": "r²SCAN+rVV10, with Bader's analysis of the density", "program": "our DFT code", "known_error": "In our tests on over 100 crystals, our DFT code's and VASP's mean charges of an element differed by 0.01 e in the median, and by about 0.3 e at most, in perchlorates, where our DFT code's match a calculation with all the electrons."}, "notes": ["A Bader charge is not an oxidation state: in a salt it's usually smaller, and in an alloy it also counts how the atoms share the space.", "Our own script averages the atoms' charges, and gives any maximum of the density on a bond between two like atoms of a non-metal or metalloid to those atoms.", "The values leave out spin–orbit coupling.", "The remaining notes are on the crystal's structure and ground state.", "In our tests on compounds of Rh, Ir, Pd, Pt or Au with oxygen or a halogen, the gap in r²SCAN+rVV10 was typically 30 to 50% narrower than HSE06's, which may itself be too wide."], "values": {"mean_charges_e": {"K": 0.87, "Au": 0.83, "Cl": -0.43}, "mean_basin_volumes_Å3": {"K": 20.8, "Au": 20.6, "Cl": 29.8}}, "structure": {"cell": {"a": 8.536, "b": 6.308, "c": 12.075, "beta": 96.06}, "sites": [["K", "4e", 0.2085, 0.0503, 0.6816], ["Au", "2a", 0, 0, 0], ["Au", "2b", 0.5, 0, 0], ["Cl", "4e", 0.0995, 0.5492, 0.6831], ["Cl", "4e", 0.1334, 0.7035, 0.9512], ["Cl", "4e", 0.3276, 0.2415, 0.4286], ["Cl", "4e", 0.492, 0.6589, 0.3281]], "relaxed_in": "r²SCAN+rVV10", "starting_structure": "a calculated one from the Materials Project"}, "ground_state": {"method": "r²SCAN+rVV10", "program": "our DFT code", "energy_above_hull_meV_per_atom": 0, "magnetic_order": "none"}, "notes_on_the_results": {"notes": ["The remaining notes are on the crystal's structure and ground state.", "The crystal's relaxation began in space group Pc with 24 atoms in the primitive cell, and ended within 0.03 Å of the higher symmetry of space group P2_1/c."]}, "run_times": {"this_property": ["Our DFT code, r²SCAN+rVV10 single point with Bader charges (24 atoms, 60 k-points): 23 s on 16 vCPUs (AMD EPYC)."]}}